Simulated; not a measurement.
{"formula": "Eu(HF2)2", "space_group": "Fddd", "property": "Bader charges", "method": {"name": "r²SCAN, with Bader's analysis of the density", "program": "our DFT code", "known_error": "In our tests on over 100 crystals, our DFT code's and VASP's mean charges of an element differed by 0.01 e in the median, and by about 0.3 e at most, in perchlorates, where our DFT code's match a calculation with all the electrons."}, "notes": ["A Bader charge is not an oxidation state: in a salt it's usually smaller, and in an alloy it also counts how the atoms share the space.", "Our own script averages the atoms' charges, and gives any maximum of the density on a bond between two like atoms of a non-metal or metalloid to those atoms.", "The remaining notes are on the crystal's structure and ground state.", "r²SCAN can make the volume of a compound of divalent Eu 5% too small.", "Going by its formulas, the lowest mixture of competing phases holds more trivalent Eu than the crystal does. r²SCAN binds that ion too weakly, and so puts the crystal too low against that mixture, by up to about 40 meV per atom.", "r²SCAN puts europium's filled 4f states too high, so the real gap may be much wider than r²SCAN's.", "r²SCAN can choose the wrong magnetic order, or give one to a crystal that really has none."], "caution": "The crystal's structure or ground state is in some doubt; see the notes after the results.", "structure": {"origin_choice": 2, "cell": {"a": 5.718, "b": 10.765, "c": 11.269}, "sites": [["Eu", "8a", 0.125, 0.125, 0.125], ["H", "16g", 0.125, 0.125, 0.5027], ["F", "32h", 0.0284, 0.3079, 0.9959]], "relaxed_in": "r²SCAN", "starting_structure": "a calculated one, made by putting other elements into a structure from the Materials Project or the Crystallography Open Database and relaxing it with the learned potential PET-OMat"}, "values": {"mean_charges_e": {"Eu": 1.73, "H": 0.74, "F": -0.8}, "mean_basin_volumes_Å3": {"Eu": 18.2, "H": 0.9, "F": 16.7}}, "ground_state": {"method": "r²SCAN", "program": "our DFT code", "energy_above_hull_meV_per_atom": 79, "magnetic_order": "ferromagnetic", "kind_of_order_is_decided_in_this_method": false}, "notes_on_the_results": {"notes": ["The remaining notes are on the crystal's structure and ground state.", "The magnetic order is undecided, since the lowest states are too close to rank with confidence.", "The gap depends on the order: in r²SCAN and on the same k-points, another state, with opposed spins and no net moment, has a gap that is 0.16 eV wider."]}, "run_times": {"this_property": ["Our DFT code, r²SCAN single point with Bader charges (14 atoms, 240 k-points, spin-polarised): 24 s on 16 vCPUs (Intel Xeon)."]}}